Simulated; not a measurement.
{"formula": "MnCuGa", "space_group": "P6_3/mmc", "property": "electric field gradients and quadrupole couplings", "method": {"name": "r²SCAN", "program": "dft", "known_error": "In our tests on 74 crystals, none a known magnet or with a U, 83 quadrupole couplings lay typically 10% from the measured ones, but small ones can be far off, and in four salts with nearly degenerate d orbitals Fe's Mössbauer splittings were mostly 1.6 to 3 times too large."}, "notes": ["The gradients are for atoms at rest. Vzz is the tensor's principal value of largest size. A coupling is the size of eQVzz/h, for the isotope's tabulated quadrupole moment Q (Stone, IAEA, INDC(NDS)-0833, 2021).", "The gradients are those of the magnetic state, whose order, uneven filling of the orbitals or slight distortion can give a site a gradient or an asymmetry that the structure's symmetry forbids. Where it makes a site's atoms differ, the largest is given. An NQR line leaves out the hyperfine field of that order, which would split it.", "The remaining notes are on the crystal's structure and ground state.", "r²SCAN can give a metal moments that are too large, or that the real one lacks, and can choose the wrong order.", "r²SCAN's large moments on Mn made several metals' volumes over 5% too large in our tests."], "caution": "Some of these results are doubtful; see the notes after them.", "structure": {"cell": {"a": 4.164, "c": 5.498}, "sites": [["Mn", "2a", 0, 0, 0], ["Cu", "2c", "1/3", "2/3", 0.25], ["Ga", "2d", "1/3", "2/3", 0.75]], "relaxed_in": "r²SCAN", "starting_structure": "a calculated one from the Alexandria database"}, "values": {"sites": {"Mn": {"Vzz_1e21_V_per_m2": -2.08, "asymmetry": 0.23, "isotope": "55Mn", "quadrupole_coupling_size_MHz": 16.6, "highest_NQR_line_MHz": 4.93}, "Cu": {"Vzz_1e21_V_per_m2": 3.07, "asymmetry": 0.38, "Vzz_axis": "along c", "isotope": "63Cu", "quadrupole_coupling_size_MHz": 16.3, "highest_NQR_line_MHz": 8.34}, "Ga": {"Vzz_1e21_V_per_m2": 8.6, "asymmetry": 0.09, "isotope": "69Ga", "quadrupole_coupling_size_MHz": 35.6, "highest_NQR_line_MHz": 17.8}}}, "ground_state": {"method": "r²SCAN", "program": "dft", "energy_above_hull_meV_per_atom": 0, "magnetic_order": "antiferromagnetic"}, "notes_on_the_results": {"notes": ["By Löwdin's projections, Cu's d orbitals hold 9.70 electrons, and dxy + dx²−y² − (dxz + dyz)/2 − dz² is −0.03, with z along the axis of Vzz. These counts move charge from anions to cations, so they compare only between sites with like neighbours, and to about 0.03 electron. A positive imbalance makes Vzz more positive, but uneven p orbitals, which aren't counted, often outweigh it.", "At Mn and Ga, a coarser mesh of k-points may change the gradient by up to a quarter, or by 0.04 × 10²¹ V/m² where it is small."]}, "run_times": {"this_property": ["r²SCAN single point with electric field gradients, 2 runs (12 atoms, spin-polarised): 24 s (540 k-points) and 41 s (1,134 k-points) on 16 vCPUs (AMD EPYC).", "r²SCAN single point (12 atoms, 540 k-points, spin-polarised): 29 s on 16 vCPUs (AMD EPYC).", "Together these used 25 vCPU-minutes."]}}